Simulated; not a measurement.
{"formula": "Ca4Bi6O13", "space_group": "Amm2", "property": "electric field gradients and quadrupole couplings", "method": {"name": "r²SCAN", "program": "dft", "known_error": "In our tests on 74 crystals, 83 quadrupole couplings of various elements lay typically 10% from the measured ones, and within 25% four times in five, though small ones can be far off."}, "notes": ["The gradients are for atoms at rest. Vzz is the tensor's principal value of largest size. A coupling is the size of eQVzz/h, for the isotope's tabulated quadrupole moment Q (Stone, IAEA, INDC(NDS)-0833, 2021, and for Bi arXiv:2503.19488). A site's number counts its element's sites in the structure's order. The gradients are calculated with harder PAW data than usual, which can change the gradients at elements other than Bi by about a tenth.", "Spin–orbit coupling is left out, which can move the gradients at and beside Bi. In our tests it moved some heavy elements' by next to nothing, and Bi's in Bi₂Se₃ by over half.", "The remaining notes are on the crystal's structure and ground state.", "With spin–orbit coupling a gap in r²SCAN is usually too narrow, so it needn't be nearer the real one than the gap without."], "structure": {"cell": {"a": 7.229, "b": 17.473, "c": 5.935}, "sites": [["Ca", "8f", 0.2469, 0.2147, 0], ["Bi", "4c", 0.2723, 0, 0.0707], ["Bi", "4d", 0, 0.1118, 0.5495], ["Bi", "4e", 0.5, 0.1136, 0.558], ["O", "2a", 0, 0, 0.168], ["O", "4d", 0, 0.217, 0.7156], ["O", "4e", 0.5, 0.2203, 0.706], ["O", "8f", 0.2432, 0.1536, 0.3559], ["O", "8f", 0.267, 0.0895, 0.8401]], "relaxed_in": "r²SCAN", "starting_structure": "a calculated one from the Materials Project"}, "values": {"sites": {"Ca": {"Vzz_1e21_V_per_m2": 1.85, "asymmetry": 0.15, "isotope": "43Ca", "quadrupole_coupling_size_MHz": 1.82, "highest_NQR_line_MHz": 0.389}, "Bi1": {"Vzz_1e21_V_per_m2": -44.8, "asymmetry": 0.11, "Vzz_axis": "at 68° to its shortest bond (to O)", "isotope": "209Bi", "quadrupole_coupling_size_MHz": 457, "highest_NQR_line_MHz": 76.0}, "Bi2": {"Vzz_1e21_V_per_m2": -66.1, "asymmetry": 0.31, "Vzz_axis": "at 21° to its shortest bond (to O)", "isotope": "209Bi", "quadrupole_coupling_size_MHz": 675, "highest_NQR_line_MHz": 112}, "Bi3": {"Vzz_1e21_V_per_m2": -79.3, "asymmetry": 0.26, "Vzz_axis": "towards a neighbouring O", "isotope": "209Bi", "quadrupole_coupling_size_MHz": 809, "highest_NQR_line_MHz": 134}, "O1": {"Vzz_1e21_V_per_m2": 10.7, "asymmetry": 0.33, "isotope": "17O", "quadrupole_coupling_size_MHz": 6.61, "highest_NQR_line_MHz": 1.94}, "O2": {"Vzz_1e21_V_per_m2": 6.51, "asymmetry": 0.08, "isotope": "17O", "quadrupole_coupling_size_MHz": 4.03, "highest_NQR_line_MHz": 1.21}, "O3": {"Vzz_1e21_V_per_m2": 8.2, "asymmetry": 0.01, "isotope": "17O", "quadrupole_coupling_size_MHz": 5.08, "highest_NQR_line_MHz": 1.52}, "O4": {"Vzz_1e21_V_per_m2": 5.31, "asymmetry": 0.65, "isotope": "17O", "quadrupole_coupling_size_MHz": 3.29, "highest_NQR_line_MHz": 0.921}, "O5": {"Vzz_1e21_V_per_m2": 7.01, "asymmetry": 0.51, "isotope": "17O", "quadrupole_coupling_size_MHz": 4.34, "highest_NQR_line_MHz": 1.25}}}, "ground_state": {"method": "r²SCAN", "program": "dft", "energy_above_hull_meV_per_atom": 4, "magnetic_order": "none"}, "notes_on_the_results": {"notes": ["By Löwdin's projections, Bi1's p orbital along the axis of Vzz holds 0.79 electrons, and the two across it 0.57 each on average; Bi2's p orbital along the axis of Vzz holds 0.71 electrons, and the two across it 0.54 each on average; Bi3's p orbital along the axis of Vzz holds 0.74 electrons, and the two across it 0.55 each on average. These counts move charge from anions to cations, so they compare only between sites with like neighbours, and to about 0.03 electron. In our tests such counts followed large changes of a gradient, but not always those of about 10%.", "The remaining notes are on the crystal's structure and ground state.", "The crystal's relaxation began in space group Cm with 46 atoms in the primitive cell, and ended within 0.03 Å of the higher symmetry of space group Amm2.", "Without spin–orbit coupling, a wide gap in r²SCAN of an oxide of Bi is typically within about 10% of the measured edge of absorption."]}, "run_times": {"this_property": ["r²SCAN single point with electric field gradients (23 atoms, 120 k-points, 800 eV cutoff): 45 s on 16 vCPUs (AMD EPYC).", "r²SCAN single point (23 atoms, 120 k-points): 23 s on 16 vCPUs (AMD EPYC).", "Together these used 18 vCPU-minutes."]}}